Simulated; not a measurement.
{"formula": "Hf2IrPt", "space_group": "Cmcm", "property": "Mössbauer parameters", "of": {"nucleus": "193Ir"}, "method": {"name": "r²SCAN", "program": "dft", "known_error": "These runs use's own PAW data, which differ from the ground state's."}, "notes": ["Spin–orbit coupling is left out, which can move the gradients at and beside Hf, Ir and Pt. In our tests it moved some heavy elements' by next to nothing, and Bi's in Bi₂Se₃ by over half.", "Where the asymmetry is near 1, the signs and Vzz's axis say little."], "values": {"sites": {"Ir": {"isomer_shift_mm_per_s": 2.4, "quadrupole_splitting_mm_per_s": -2.37, "Vzz_1e21_V_per_m2": -13.9, "asymmetry": 0.81, "Vzz_axis": "along c"}}}, "structure": {"cell": {"a": 3.527, "b": 19.392, "c": 4.284}, "sites": [["Hf", "4c", 0, 0.0634, 0.25], ["Hf", "4c", 0, 0.8035, 0.25], ["Ir", "4c", 0, 0.6668, 0.25], ["Pt", "4c", 0, 0.4451, 0.25]], "relaxed_in": "r²SCAN", "starting_structure": "a calculated one from the Open Quantum Materials Database"}, "ground_state": {"method": "r²SCAN", "program": "dft", "energy_above_hull_meV_per_atom": 66, "magnetic_order": "none"}, "notes_on_the_results": {"notes": ["The parameters are for atoms at rest. Velocities are for the γ ray of 73 keV. The splitting has the sign of eQVzz, for the ground level's tabulated quadrupole moment Q of +751 mb (Stone, IAEA, INDC(NDS)-0833, 2021).", "By Löwdin's projections in the DFT code, Ir's d orbitals hold 8.02 electrons, and dxy + dx²−y² − (dxz + dyz)/2 − dz² is +0.02, with z along the axis of Vzz. These counts move charge from anions to cations, so they compare only between sites with like neighbours, and to about 0.03 electron. A positive imbalance makes Vzz more positive, but uneven p orbitals, which aren't counted, often outweigh it.", "The isomer shift is against Ir metal, from the density at the nucleus by a straight line that is fitted to the measured shifts of 7 sites. So few sites make the known error itself unsure, and five of them are complex ions, which we calculated in salts of our own choice."]}, "run_times": {"this_property": ["r²SCAN single point with electric field gradients (8 atoms, 2,750 k-points): 65 s on 16 vCPUs (Intel Xeon).", "r²SCAN single point with electric field gradients on a coarser k-mesh as a check (8 atoms, 1,404 k-points): 2.7 min on 4 vCPUs (Intel Xeon).", "r²SCAN single point (8 atoms, 640 k-points): 42 s on 4 vCPUs (AMD EPYC).", "Together these used 31 vCPU-minutes."]}}